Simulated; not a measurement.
{"formula": "Ti8ON7", "space_group": "Fm-3m", "property": "electron–phonon coupling and superconductivity", "method": {"name": "Harmonic phonons and their coupling to the electrons by linear response in r²SCAN, without spin–orbit coupling, and then the isotropic Eliashberg equations, with an assumed μ* of 0.13, the conventional value (arXiv:cond-mat/9604124), which we take at the phonons' root mean square energy", "program": "dft", "known_error": "In our tests on 39 superconductors it gave 0.3 to 5.5 times the measured transition temperature, and typically 1.3 times, on 20 its λ was typically 1.5 times the value inferred from experiment, and a few metals that hardly superconduct, or don't, got transitions of up to 12 K."}, "notes": ["The mesh of phonons stands for a supercell 12 Å wide. The electrons' smearing of 0.4 eV, with which the phonons were calculated, can hide a weak charge-density wave. For the sums over the Fermi surface, the phonons and their coupling were interpolated onto a much denser mesh.", "Our own script gets the gap at 0 K, which is Δ and not 2Δ, from the isotropic transition by Mitrović's fit, the coherence length from that gap, and the penetration depth from λ and the plasma energy, as means over directions for a crystal without defects."], "structure": {"cell": {"a": 8.483}, "sites": [["Ti", "8c", 0.25, 0.25, 0.25], ["Ti", "24e", 0.2612, 0, 0], ["O", "4a", 0, 0, 0], ["N", "4b", 0.5, 0.5, 0.5], ["N", "24d", 0, 0.25, 0.25]], "relaxed_in": "r²SCAN", "starting_structure": "an ordered model of a disordered alloy, made by putting other elements into a structure from the Materials Project or the Crystallography Open Database and relaxing it with the learned potential PET-OMat"}, "values": {"electron_phonon_coupling_lambda": 0.66, "lambda_by_the_element_that_moves": {"Ti": 0.49, "O": 0.01, "N": 0.16}, "three_lowest_branches_share_of_lambda_percent": 13, "most_strongly_coupled_share_of_the_zone_that_gives_half_of_lambda_percent": 41, "superconducting_temperature_K": 8.3, "superconducting_temperature_at_other_mu_star_K": {"0.10": 12, "0.16": 5.6}, "superconducting_temperature_anisotropic_K": 8.8, "superconducting_temperature_by_mcmillans_formula_K": 9.0, "superconducting_temperature_by_allen_and_dynes_formula_K": 9.3, "superconducting_gap_meV": 1.3, "gap_spread_percent": 44, "london_penetration_depth_nm": 55, "coherence_length_nm": 45, "sommerfeld_coefficient_with_phonon_enhancement_mJ_per_K2_per_mol_of_formula_units": 24, "states_of_both_spins_at_fermi_level_per_eV_per_atom": 0.38, "plasma_energy_eV": 4.6, "root_mean_square_fermi_speed_1e6_m_per_s": 0.45, "coupling_weighted_logarithmic_mean_phonon_energy_meV": 34, "coupling_weighted_root_mean_square_phonon_energy_meV": 42, "lambda_times_mean_square_phonon_energy_meV2": 1100, "phonon_energy_below_which_half_of_lambda_lies_meV": 31, "highest_phonon_energy_meV": 84}, "ground_state": {"method": "r²SCAN", "program": "dft", "energy_above_hull_meV_per_atom": 2, "magnetic_order": "none"}, "notes_on_the_results": {"notes": ["The anisotropic transition temperature is from equations that let the gap vary over the Fermi surface, and follow the density of states away from the Fermi level. At a quarter of that temperature, the middle 90% of the states at the Fermi level have gaps of 1.02 to 1.60 meV, a spread of 44% of their mean.", "With an eighth of the points on the mesh for the Fermi surface, λ comes out 5% higher, and the transition 1.5 K higher. That is usually mostly the coarser mesh's own error, and no error bar. The density of states on the mesh for the Fermi surface is 5% above the converged one, so λ is probably about as much too high. The figure that is given for the states at the Fermi level is the converged one, and not the mesh's. The phonons' own mesh wasn't refined."]}, "run_times": {"this_property": ["r²SCAN single point, 2 runs (16 atoms): 6 s (4×4×4 k-mesh) and 14 s (9×9×9 k-mesh) on 4 vCPUs (AMD EPYC).", "r²SCAN relaxation (16 atoms, 7×7×7 k-mesh, 5 steps): 8 s on 16 vCPUs (AMD EPYC).", "r²SCAN DFPT electron–phonon coupling with its ground state, Boltzmann resistivity and Eliashberg equations (16 atoms, 6×6×6 k-mesh, 2×2×2 q-mesh, 14×14×14 fine k- and q-mesh): 51 min on 60 vCPUs (Intel Xeon).", "Together these used 51 vCPU-hours."]}}